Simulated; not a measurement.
{"formula": "YCoRh2C", "space_group": "P4/mmm", "property": "Bader charges", "method": {"name": "r²SCAN, with Bader's analysis of the density", "program": "our DFT code", "known_error": "In our tests on over 100 crystals, our DFT code's and VASP's mean charges of an element differed by 0.01 e in the median, and by about 0.3 e at most, in perchlorates, where our DFT code's match a calculation with all the electrons."}, "notes": ["A Bader charge is not an oxidation state: in a salt it's usually smaller, and in an alloy it also counts how the atoms share the space.", "Our own script averages the atoms' charges, and gives any maximum of the density on a bond between two like atoms of a non-metal or metalloid to those atoms.", "Electrons between the atoms, as in an electride, count as an atom's unless the density has a maximum there.", "The remaining notes are on the crystal's structure and ground state.", "r²SCAN puts the magnetic metals Cr, Fe and Co too low in energy beside many of their compounds, so one that has been made can seem unstable, most of all where that element is among its competing phases.", "r²SCAN can give a metal moments that are too large, or that the real one lacks, and can choose the wrong order."], "structure": {"cell": {"a": 4.179, "c": 3.885}, "sites": [["Y", "1a", 0, 0, 0], ["Co", "1c", 0.5, 0.5, 0], ["Rh", "2e", 0, 0.5, 0.5], ["C", "1d", 0.5, 0.5, 0.5]], "relaxed_in": "r²SCAN", "starting_structure": "a calculated one from the Alexandria database"}, "values": {"mean_charges_e": {"Y": 1.7, "Co": 0.12, "Rh": -0.43, "C": -0.96}, "mean_basin_volumes_Å3": {"Y": 13.0, "Co": 12.4, "Rh": 17.1, "C": 8.3}}, "ground_state": {"method": "r²SCAN", "program": "our DFT code", "energy_above_hull_meV_per_atom": 129, "magnetic_order": "antiferromagnetic"}, "run_times": {"this_property": ["Our DFT code, r²SCAN single point with Bader charges (10 atoms, 9×9×9 k-mesh, spin-polarised): 30 s on 16 vCPUs (AMD EPYC)."]}}